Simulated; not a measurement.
{"formula": "Ba3Ca5", "space_group": "R-3m", "property": "relaxed structure and formation energy", "method": {"name": "r²SCAN", "program": "our DFT code", "known_error": "On alloys and other crystals with few anions or none in our tests, it missed measured formation enthalpies by 0.05 eV per atom and volumes by 1.5% on average. Its competing phases and elements may have used any of our builds. Put on one zero, their energies agreed within 0.13 meV per atom in nine of ten, but about one magnetic run in fifty ended in another state."}, "notes": ["A learned potential took the relaxation's first steps, and DFT finished it. No distortion of lower symmetry was looked for, except any that an order of spins or orbitals brings, so the crystal may be unstable against one.", "The hull is built from a list of measured and predicted phases of these elements, in the same method. Most of those were relaxed by a learned potential and then loosely by DFT, which in a few left the potential's cell as it was.", "The states at the Fermi level are averaged over about 0.1 eV.", "A label such as Ba1 counts that element's sites, in the structure's order.", "The formation energy is relative to bcc Ba and fcc Ca."], "caution": "Some of these results are doubtful; see the notes after them.", "values": {"formation_energy_eV_per_atom": 0.036, "energy_above_hull_meV_per_atom": 36, "cohesive_energy_eV_per_atom": 2.03, "band_gap_eV": 0.0, "states_at_fermi_level_per_eV_per_atom": 0.84, "unenhanced_sommerfeld_coefficient_mJ_per_K2_per_mol_of_atoms": 1.98, "density_g_per_cm3": 2.51, "volume_Å3_per_atom": 50.68, "magnetic_order": "antiferromagnetic", "kind_of_order_is_decided_in_this_method": true, "net_moment_μB_per_formula_unit": 0.0, "dimensions_of_bonding": 3, "is_polar": false, "nearest_neighbours_Å": {"Ca–Ca": 3.97, "Ba–Ba": 4.15}, "neighbours": {"Ba1": "12 Ba (6 at 4.15 and 6 at 4.53 Å) [cuboctahedron]", "Ba2": "9 Ba (6 at 4.15 and 3 at 4.53 Å) and 3 Ca at 4.18 Å [cuboctahedron]", "Ca1": "12 Ca (6 at 3.97 and 6 at 4.15 Å) [cuboctahedron]", "Ca2": "12 Ca (6 at 3.97 and 6 at 4.15 Å) [cuboctahedron]", "Ca3": "9 Ca (3 at 3.97 and 6 at 4.15 Å) and 3 Ba at 4.18 Å [cuboctahedron]"}, "lowest_mixture_of_other_formulas": [{"formula": "Ca", "share_of_atoms": 0.625}, {"formula": "Ba", "share_of_atoms": 0.375}], "energy_above_that_mixture_meV_per_atom": 36}, "structure": {"cell": {"a": 4.149, "c": 81.591}, "sites": [["Ba", "3a", 0, 0, 0], ["Ba", "6c", 0, 0, 0.3805], ["Ca", "3b", 0, 0, 0.5], ["Ca", "6c", 0, 0, 0.1279], ["Ca", "6c", 0, 0, 0.2442]], "relaxed_in": "r²SCAN", "before_relaxation": {"source": "a calculated one from the Alexandria database", "space_group": "R-3m", "cell": {"a": 4.11, "c": 80.275}, "sites": [["Ba", "3a", 0, 0, 0], ["Ba", "6c", 0, 0, 0.3801], ["Ca", "3b", 0, 0, 0.5], ["Ca", "6c", 0, 0, 0.128], ["Ca", "6c", 0, 0, 0.244]]}}, "repeats": [{"of": "relaxation and ground state", "report": ["VASP relaxed Ba₃Ca₅ again in r²SCAN, from our DFT code's structure but with its own starting spins, with VASP's own PAW files and energies of the elements. Our DFT code's values are in brackets.", "It has space group R-3m, with a = 4.154 Å (4.149 Å), c = 81.503 Å (81.591 Å), and no atom shifted by more than 0.010 Å within the cell.", "Formation energy: 0.038 eV per atom (0.036).", "Volume: 50.75 Å³ per atom (50.68).", "Gap: 0.00 eV (0.00).", "Net moment: 0.00 μB per formula unit (0.00).", "Largest site moment: 0.17 μB (0.17).", "Magnetism: undecided, since the lowest states are too close to rank with confidence. The results here are for one of them, which is antiferromagnetic, with no net moment. The moments within atomic spheres, whose radii are about 0.4 of each atom's shortest bond and so grow with it, are Ba1 ±0.17, Ba2 ±0.08 μB. DFT often gives a metal weak moments that the real one lacks, so these may not be real.", "This is the lowest state found from ten collinear starts. On the structure relaxed from parallel spins, rougher runs with fewer k-points give the states these energies in meV per magnetic atom, by the share of pairs that are opposed: none of Ba1–Ba2 at 4.48 Å and all of Ba2–Ba2 at 19.54 Å, −81; all of Ba1–Ba2 at 4.48 Å, −56; all of Ba1–Ba2 at 4.48 Å and all of Ba2–Ba2 at 19.54 Å, −23; parallel, 0. With each relaxed and with the full k-points, this state lies 6.0 meV per magnetic atom below parallel spins. The list leaves out further states, from +16.3 up. The atoms that count as magnetic here are 1/3 of the Ba.", "This order ends lower than in the list, after a relaxation that shifts atoms by up to 0.05 Å.", "The list's differences are far larger than the final runs', so its states probably have other fillings of the orbitals, and those differences aren't couplings of the spins."], "run_times": {"this_calculation": ["The learned potential PET-OMat, finite-difference Hessian to precondition DFT's relaxation, 8 runs: from 6 s (8 atoms) to 12 s (16 atoms) on 4 vCPUs, summing to 70 s."]}}], "notes_on_the_results": {"notes": ["Another structure of this formula, one from Alexandria in space group P4mm, lies 24 meV per atom below the crystal. That structure has a formation energy of 0.012 eV per atom and 51.3 Å³ per atom, and is listed with 8 atoms in its primitive cell. On its own mesh of k-points, that structure's gap is zero in r²SCAN.", "DFT often gives a metal weak moments that the real one lacks, so this one's may not be real."]}, "run_times": {"relaxation_and_ground_state": ["The learned potential PET-MAD, first guess at the structure, which DFT may not use (8 atoms): 11 s on 4 vCPUs (Intel Xeon).", "Our DFT code, r²SCAN single point, 5 runs (8 atoms): from 11 s (100 k-points, light settings) to 2.6 min (100 k-points, spin-polarised, light settings) on 4 vCPUs, summing to 4.7 min.", "Our DFT code, r²SCAN single point, 6 runs (16 atoms, spin-polarised, light settings): from 14 s (50 k-points) to 63 s (100 k-points) on 16 vCPUs, summing to 3.5 min.", "Our DFT code, r²SCAN relaxation, 6 runs (spin-polarised): from 25 s (8 atoms, 100 k-points, 3 steps) to 3.0 min (8 atoms, 338 k-points, 6 steps) on 16 vCPUs, summing to 8.1 min.", "Our DFT code, r²SCAN relaxation, 3 runs (8 atoms, spin-polarised): from 9.3 min (100 k-points, 3 steps) to 13 min (100 k-points, 5 steps) on 16 vCPUs, summing to 35 min.", "Our DFT code, r²SCAN single point (8 atoms, 289 k-points, spin-polarised): 16 min on 16 vCPUs (Intel Xeon).", "Our DFT code, r²SCAN single point with band energies (16 atoms, 169 k-points, bands at 35 k-points, spin-polarised): 2.3 min on 16 vCPUs (Intel Xeon).", "Together these used 18 vCPU-hours."]}}